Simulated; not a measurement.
{"formula": "PbSn3Te4", "space_group": "Cmmm", "property": "refractive index and optical absorption", "method": {"name": "r²SCAN+rVV10 by independent particles, moved to HSE06's gap, without excitons, local fields, phonons or spin–orbit coupling", "program": "dft"}, "notes": ["The remaining notes are on the crystal's structure and ground state.", "Without spin–orbit coupling, the gap in r²SCAN+rVV10 of a compound of Pb, Bi or Po can be far wider than the real one, as it is in PbTe and Bi₂Te₃.", "With spin–orbit coupling a gap in r²SCAN+rVV10 is usually too narrow, so it needn't be nearer the real one than the gap without."], "caution": "Some of these results are doubtful; see the notes after them.", "structure": {"cell": {"a": 9.016, "b": 12.749, "c": 4.507}, "sites": [["Pb", "2a", 0, 0, 0], ["Sn", "2b", 0.5, 0, 0], ["Sn", "4f", 0.25, 0.25, 0.5], ["Te", "4h", 0.2554, 0, 0.5], ["Te", "4i", 0, 0.2526, 0]], "relaxed_in": "r²SCAN+rVV10", "starting_structure": "a calculated one from the Alexandria database"}, "values": {"refractive_index_at_589_nm": null, "onset_of_direct_absorption_at_1_per_μm_eV": null}, "ground_state": {"method": "r²SCAN+rVV10", "program": "dft", "energy_above_hull_meV_per_atom": 5, "magnetic_order": "none"}, "notes_on_the_results": {"notes": ["The unshifted direct gap is under 0.15 eV. The dipoles grow as one over that gap, and a shift doesn't shrink them, so the absorption near the edge can be far too high. So none of the figures in these notes is given as a value.", "Optical spectrum by independent particles, in the DFT code with r²SCAN+rVV10, without excitons, local fields, phonons or spin–orbit coupling. Every transition is moved up by 0.14 eV, which makes the least direct gap 0.24 eV, as in HSE06. That is also its band gap.", "The transition across r²SCAN+rVV10's least direct gap, at Γ, is allowed: its Kane energy 2|p|²/m is 1.60 eV, as a mean over polarisations (2.3 along a, 2.5 along b and 0.00 along c). That is summed over the 2 transitions within about 0.03 eV of the lowest.", "Averaged over polarisations, absorption reaches 1 per μm (10⁴ cm⁻¹) at 0.50 eV, which is 0.26 eV above the band gap of 0.24 eV, and 10 per μm at 0.97 eV. At 589 nm (2.10 eV) it is 140 per μm.", "The polarisations' onsets lie close together: their spread, from where one reaches 1 per μm to where all do, is 0.04 eV.", "Up to 7 eV, the mean ε₂ has a peak of 74 at 1.9 eV.", "With the ions held, the mean permittivity is 39.37 in the static limit, for a long-wave index of 6.27 and a birefringence of 0.020. At 589 nm the mean refractive index is 3.99 (3.92 along a, 4.09 along b and 3.96 along c), with a birefringence of 0.168. That photon's energy lies above the direct gap, so the index there is the real part of a complex one, and can change fast with the wavelength. The mean index doesn't rise from 656 nm to 486, where it is 6.90 and 3.26, so it has no Abbe number.", "Sunlight (AM1.5G) offers 69.0 mA/cm² above the band gap of 0.24 eV, of which a film 500 nm thick on a mirror, with no reflection at its front, absorbs 66.1. With only the radiative loss of a perfect absorber with that gap, the film's efficiency would be 2.5%.", "The shift exceeds the gap that it corrects, so the strength of the absorption near the edge is uncertain. With Pb, spin–orbit coupling could lower the edge by as much as 1.2 eV."], "on_the_method": {"known_error": "Our tests don't cover a spectrum that fails its checks."}}, "run_times": {"this_property": ["HSE06 single point with band energies, 4 runs (8 atoms, 54 k-points): from 23 s to 29 s (both of those: bands at 4 k-points) on 16 vCPUs (AMD EPYC), summing to 1.7 min.", "r²SCAN+rVV10 single point with independent-particle optics, 2 runs (8 atoms, 120 k-points): 17 s (1 k-point for the optics, 12 empty bands) and 9.8 min (46 empty bands) on 4 vCPUs (AMD EPYC).", "Together these used 67 vCPU-minutes."]}}